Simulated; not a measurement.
{"formula": "Pd6Au5In", "space_group": "Immm", "property": "plasma frequency and Fermi velocity", "method": {"name": "r²SCAN", "program": "The DFT code and BoltzTraP2 26.3.1", "known_error": "In our tests on 28 metals, its plasma frequencies missed the measured ones by 13% in the median and were mostly too high, most of all in the magnets Fe and FeSn, at 1.7 and 2.6 times the measured."}, "notes": ["BoltzTraP2 interpolated the bands from 1272 irreducible k-points. The sums over the Fermi surface are at 300 K, without spin–orbit coupling. The plasma frequency is Drude's, unscreened. All electrons are taken to have one mean free path λ, which isn't calculated. Correlations that make electrons heavier are left out."], "structure": {"cell": {"a": 4.249, "b": 7.279, "c": 12.693}, "sites": [["Pd", "4g", 0, 0.2555, 0], ["Pd", "8l", 0, 0.2471, 0.3349], ["Au", "2b", 0, 0.5, 0.5], ["Au", "4i", 0, 0, 0.1654], ["Au", "4j", 0.5, 0, 0.3295], ["In", "2c", 0.5, 0.5, 0]], "relaxed_in": "r²SCAN", "starting_structure": "a calculated one from the Alexandria database"}, "values": {"plasma_frequency_eV": 5.75, "rms_fermi_velocity_1e5_m_per_s": 8.65, "resistivity_times_mean_free_path_1e-16_ohm_m2": 13.4, "lowest_plasma_frequency_eV": 5.4, "highest_plasma_frequency_eV": 6.03, "resistivity_times_mean_free_path_along_best_axis_1e-16_ohm_m2": 12.4, "resistivity_times_mean_free_path_along_worst_axis_1e-16_ohm_m2": 14.8}, "ground_state": {"method": "r²SCAN", "program": "dft", "energy_above_hull_meV_per_atom": 1, "magnetic_order": "none"}, "notes_on_the_results": {"notes": ["The plasma frequency is 6.03 eV along b, 5.80 along a and 5.40 along c, with a root mean square of 5.75. On their own k-mesh, these sums have 0.28 states per eV and atom at the Fermi level.", "The resistivity times λ is 12.4 × 10⁻¹⁶ Ω m² along b, 13.4 along a and 14.8 along c, with a harmonic mean of 13.4."]}, "run_times": {"this_property": ["r²SCAN single point with band energies, 8 runs (12 atoms, 243 k-points): from 11 s (bands at 77 k-points) to 38 s (bands at 636 k-points) on 16 vCPUs, summing to 3.2 min.", "BoltzTraP2, band interpolation and Boltzmann transport, 4 runs (12 atoms, 7 bands): from 17 s (485 irreducible k-points) to 23 s (1,272 irreducible k-points) on 4 vCPUs (Intel Xeon), summing to 78 s.", "Together these used 57 vCPU-minutes."]}}